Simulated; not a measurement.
{"material": "amorphous Si₆₃Mg₃₇ oxynitride with 30% N", "nominal_atomic_percent": {"Mg": 15.31, "N": 17.59, "O": 41.04, "Si": 26.06}, "how_its_cells_were_made": "The learned potential PET-MAD-S 1.6 cooled 6 melts of about 102 atoms (starting temperature 3400 to 4000 K) at 75 to 88 K/ps, with its pressure corrected to DFT's, to 45% of their starting temperature, and then to 300 K in a few ps. VASP, in r²SCAN+rVV10 without spin, then relaxed each glass's atoms and volume at 0 K. Springs kept the hot anions from pairing. So fast a quench leaves more disorder than a real glass has, and the composition may really crystallise or unmix.", "cell": "Number 6 of 6. One cell's values scatter about the glass's.", "atoms_in_the_cell": {"Mg": 16, "N": 18, "O": 43, "Si": 27}, "structure": {"method": "A learned potential's quench, last relaxed in r²SCAN+rVV10 by our DFT code.", "cubic_cell_side_angstrom": 10.739, "positions_angstrom": {"Mg": [[1.45, 9.6, 9.57], [1.03, 3.56, 6.29], [6.64, 7.65, 4.59], [0.57, 9.09, 2.95], [6.62, 3.09, 8.68], [10.1, 7.58, 0.1], [5.15, 6.94, 1.4], [10.09, 4.87, 0.78], [9.79, 7.86, 5.44], [10.61, 0.91, 5.19], [4.77, 10.14, 6.59], [5.97, 3.26, 3.04], [1.81, 2.53, 9.6], [6.85, 2.18, 5.86], [1.09, 5.52, 3.31], [10.58, 1.51, 1.77]], "N": [[9.73, 5.91, 9.5], [2.9, 3.1, 0.49], [5.05, 4.79, 1.88], [1.92, 8.65, 1.04], [8.98, 7.12, 1.72], [6.0, 0.47, 0.57], [9.88, 4.75, 2.9], [9.07, 10.26, 7.28], [4.37, 9.79, 2.5], [7.65, 3.73, 4.63], [4.96, 2.13, 9.22], [8.48, 6.4, 4.66], [1.06, 5.39, 7.52], [6.79, 0.87, 3.14], [5.37, 3.48, 6.93], [8.3, 3.62, 9.74], [3.39, 0.35, 0.28], [4.09, 7.02, 3.27]], "O": [[6.77, 7.32, 0.14], [6.3, 5.86, 5.92], [7.89, 2.06, 7.46], [9.94, 1.53, 8.97], [10.32, 2.98, 5.03], [6.5, 0.18, 6.25], [1.28, 1.56, 6.24], [10.71, 2.96, 0.24], [3.25, 6.01, 0.32], [10.26, 7.73, 7.52], [1.84, 7.53, 6.05], [9.76, 10.6, 2.81], [8.02, 8.85, 5.3], [0.29, 9.57, 5.17], [2.67, 3.15, 7.93], [4.67, 4.45, 4.51], [8.55, 4.9, 7.09], [7.93, 8.18, 8.65], [1.14, 7.21, 9.69], [10.18, 9.24, 9.64], [2.89, 8.64, 8.72], [6.55, 7.95, 2.6], [7.0, 5.65, 8.9], [3.76, 5.8, 6.64], [4.95, 8.84, 5.08], [4.96, 10.18, 8.91], [8.65, 0.69, 4.99], [1.68, 1.18, 2.18], [1.81, 5.03, 5.08], [8.78, 1.29, 0.55], [2.57, 10.0, 6.49], [3.87, 1.2, 6.91], [8.05, 9.49, 0.83], [1.8, 0.63, 8.7], [0.01, 7.26, 3.7], [2.45, 9.05, 4.03], [9.1, 2.23, 2.93], [0.8, 6.17, 1.21], [4.41, 1.75, 2.4], [5.37, 7.62, 8.64], [7.65, 0.24, 9.32], [4.42, 8.54, 0.17], [2.71, 4.74, 2.62]], "Si": [[6.8, 7.2, 9.25], [4.13, 5.38, 3.27], [2.14, 5.95, 6.36], [8.65, 0.89, 8.2], [9.35, 8.89, 8.31], [4.97, 4.89, 6.1], [5.45, 0.42, 2.23], [4.83, 0.69, 10.04], [9.38, 6.38, 3.21], [1.92, 7.0, 0.42], [9.38, 2.45, 10.2], [9.26, 3.53, 3.95], [7.63, 8.02, 1.43], [3.5, 4.51, 1.12], [7.93, 10.27, 5.96], [8.52, 5.0, 8.77], [4.06, 8.63, 3.75], [7.81, 5.18, 5.6], [1.77, 9.02, 5.51], [3.4, 9.54, 1.08], [2.29, 0.76, 7.18], [3.01, 1.68, 1.41], [8.45, 0.74, 3.32], [7.61, 0.16, 0.19], [4.34, 8.69, 9.26], [0.25, 6.43, 8.48], [4.19, 2.6, 7.8]]}}, "density": {"method": "The volume that VASP's r²SCAN+rVV10 gave after the learned potential's quench.", "known_error": "It was 4% from the measured density (root mean square) in 45 oxide glasses and dense films.", "g_per_cm3": 2.8}, "thermal_conductivity": {"method": "Calculated by the harmonic theory of Allen and Feldman, in r²SCAN+rVV10 without spin, by our plane-wave PAW DFT code. That relaxed the cell's atoms again at its volume, to 0.003 eV/Å, and found its force constants by perturbation theory, at 500 eV and Γ. They were interpolated to 4×4×4 wavevectors, with the long-ranged forces of the Born charges. A mode's diffusivity sums its couplings to the others by the heat flux, and we gave that sum's delta function a Gaussian's standard deviation of 1.4 meV, which is four spacings of the lower half of the modes. The modes have Bose–Einstein statistics, and the structure is frozen at every temperature. Anharmonicity, the long free paths of sound waves, any electrons' heat and a film's interfaces are left out.", "known_error": "It usually reads low, and it failed its check on films. For about 55 bulk oxide glasses at room temperature, it gave a median 0.8 of the measured value, and 0.65 to 1.1 for eight in ten. About a quarter of those were measured as diffusivities, which we multiplied by our own heat capacities. For 19 oxide and nitride films the median was 0.8 too, but that range was 0.5 to 1.6, and it predicted the changes between one laboratory's films no better than assuming none. In–Zn and In–Ga–Zn oxides read 0.45 to 0.75, and no oxide of Hf or Zr could be checked. Other temperatures are nearly unchecked, and the cold values can be much lower still, as Si₃N₄'s was at 100 K.", "at_300_k_w_per_m_k": 1.13, "along_x_y_and_z_at_300_k_w_per_m_k": [1.16, 1.21, 1.03], "by_temperature_w_per_m_k": {"100 K": 0.504, "150 K": 0.748, "200 K": 0.921, "250 K": 1.04, "300 K": 1.13, "400 K": 1.25, "500 K": 1.32, "600 K": 1.36}}, "dielectric_response": {"method": "Perturbation theory in r²SCAN+rVV10 by our DFT code, on a shifted 2×2×2 mesh, with the ions' part from the harmonic modes at Γ. One soft mode can dominate that part in a cell.", "known_error": "These weren't themselves checked against measurements. In 356 oxide cells both constants were a median 2% above those of a method in VASP, whose static constant erred by about 25% against measured oxides. That one was 1.6 to 1.8 times too high for five of nine films with much La or Zr, and only 0.4 to 0.6 of the four highest measured constants, those of Nb₂O₅, SrTa₂O₆, LaLuO₃ and a bismuth borate.", "electronic_dielectric_constant": 2.94, "static_dielectric_constant": 8.32, "mean_born_charges_e": {"Mg": 2.09, "N": -2.16, "O": -1.82, "Si": 3.1}}, "run_times": ["r²SCAN+rVV10 relaxation, perturbation theory with a field and Allen–Feldman sums in our DFT code (104 atoms): 450 s on 16 vCPUs (AMD EPYC)."]}